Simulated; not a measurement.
{"formula": "BaZr2Se4", "space_group": "Cmcm", "property": "electric field gradients and quadrupole couplings", "method": {"name": "r²SCAN+rVV10", "program": "dft", "known_error": "In our tests on 74 crystals, 83 quadrupole couplings of various elements lay typically 10% from the measured ones, and within 25% four times in five, though small ones can be far off."}, "notes": ["The gradients are for atoms at rest. Vzz is the tensor's principal value of largest size. A coupling is the size of eQVzz/h, for the isotope's tabulated quadrupole moment Q (Stone, IAEA, INDC(NDS)-0833, 2021). A site's number counts its element's sites in the structure's order."], "caution": "Some of these results are doubtful; see the notes after them.", "values": {"sites": {"Ba": {"Vzz_1e21_V_per_m2": 6.37, "asymmetry": 0.08, "Vzz_axis": "along c", "isotope": "137Ba", "quadrupole_coupling_size_MHz": 36.4, "highest_NQR_line_MHz": 18.2}, "Zr": {"Vzz_1e21_V_per_m2": -3.37, "asymmetry": 0.89, "isotope": "91Zr", "quadrupole_coupling_size_MHz": 14.4, "highest_NQR_line_MHz": 3.87}, "Se1": {"Vzz_1e21_V_per_m2": -2.8, "asymmetry": 0.08}, "Se2": {"Vzz_1e21_V_per_m2": -2.84, "asymmetry": 0.31}, "Se3": {"Vzz_1e21_V_per_m2": -5.36, "asymmetry": 0.4}}}, "structure": {"cell": {"a": 4.1, "b": 12.87, "c": 13.507}, "sites": [["Ba", "4c", 0, 0.117, 0.25], ["Zr", "8f", 0, 0.379, 0.0588], ["Se", "4a", 0, 0, 0], ["Se", "4c", 0, 0.4258, 0.25], ["Se", "8f", 0, 0.2626, 0.6076]], "relaxed_in": "r²SCAN+rVV10", "starting_structure": "a calculated one from the Alexandria database"}, "ground_state": {"method": "r²SCAN+rVV10", "program": "dft", "energy_above_hull_meV_per_atom": 87, "magnetic_order": "none"}, "notes_on_the_results": {"notes": ["At Zr, Se1, Se2 and Se3, a coarser mesh of k-points may change the gradient by up to a quarter, or by 0.04 × 10²¹ V/m² where it is small.", "Where the asymmetry is near 1, Vzz's sign and axis say little."]}, "run_times": {"this_property": ["r²SCAN+rVV10 single point with electric field gradients, 2 runs (14 atoms): 19 s (240 k-points) and 43 s (576 k-points) on 16 vCPUs (Intel Xeon)."]}}